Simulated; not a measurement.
{"formula": "CuAl2", "space_group": "I4/mcm", "property": "relaxed structure and ground state", "method": {"name": "vdW-DF3-opt2", "program": "VASP 6.6.1", "in_general": "The crystal is relaxed with density functional theory in VASP, a plane-wave PAW code, using vdW-DF3-opt2, a nonlocal van der Waals functional, with spin. DFT starts from a learned potential's guess (PET-MAD or PET-OMat) where that lies near the starting structure, and from the starting structure too where the guess goes far. A few collinear magnetic orders are tried wherever a moment survives, and the relaxation keeps the starting symmetry unless such an order lowers it. All this is at 0 K, for perfectly ordered crystals, without zero-point energy, spin–orbit coupling or a Hubbard U. VASP gives the energies, forces and stresses, and our own optimiser moves the atoms and the cell, with the stress corrected for the finite cutoff."}, "structure": {"cell": {"a": 6.058, "c": 4.818}, "sites": [["Cu", "4a", 0, 0, 0.25], ["Al", "8h", 0.1576, 0.6576, 0]], "relaxed_in": "vdW-DF3-opt2", "starting_structure": "a measured one from the Crystallography Open Database", "before_relaxation": {"space_group": "I4/mcm", "cell": {"a": 6.067, "c": 4.877}, "sites": [["Cu", "4a", 0, 0, 0.25], ["Al", "8h", 0.1581, 0.6581, 0]]}}, "values": {"volume_Å3_per_atom": 14.73, "density_g_per_cm3": 4.42, "formation_energy_eV_per_atom": -0.167, "band_gap_eV": 0.0, "magnetic_order": "none"}, "measured": ["Measured at an unlisted temperature: a = 6.067 Å and c = 4.877 Å (Meetsma et al., Journal of Solid State Chemistry, 1989; COD 9012196). The relaxed volume is 1.5% smaller. In the measured cell, the relaxed fractional coordinates put every atom within 0.01 Å of its measured place."], "notes_on_the_results": {"notes": ["Relaxed CuAl₂: space group I4/mcm, 6 atoms in the primitive cell, 14.73 Å³ per atom, 4.42 g/cm³", "Neighbours: Cu has 2 Cu at 2.41 Å and 8 Al at 2.58 Å. Al has 4 Cu at 2.58 Å and 7 Al (1 at 2.70, 2 at 2.88 and 4 at 3.07 Å).", "Formation energy: −0.167 eV per atom, from fcc Cu (space group Fm-3m) and fcc Al (space group Fm-3m).", "Magnetism: no moments. No lower state came from starting with parallel spins.", "Band gap (vdW-DF3-opt2): none, so it is a metal. The density of states at the Fermi level, averaged over about 0.1 eV, is 0.33 per eV per atom."]}, "run_times": {"this_calculation": ["VASP, vdW-DF3-opt2 single point, 4 runs (6 atoms): from 15 s (256 k-points, light settings) to 33 s (8×8×8 k-mesh) on 16 vCPUs, summing to 99 s.", "The learned potential PET-OMat, finite-difference Hessian to precondition DFT's relaxation, 2 runs (6 atoms): 14 to 16 s each on 4 vCPUs (AMD EPYC).", "VASP, vdW-DF3-opt2 relaxation, 2 runs (6 atoms, 5 steps): 88 s (6×6×6 k-mesh) and 94 s (8×8×8 k-mesh) on 16 vCPUs.", "VASP, vdW-DF3-opt2 single point with band energies (6 atoms, 8×8×8 k-mesh, bands at 146 k-points): 41 s on 16 vCPUs (AMD EPYC).", "Together these used 88 vCPU-minutes."]}}